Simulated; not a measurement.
{"formula": "Nb15MoO40F", "space_group": "C2", "property": "surface energy and band edges", "of": {"face": "(4 0 -3)", "terminations": ["O (out of NbO2), with NbF at 0.13 Å beneath it as cut", "NbO (out of NbO2), with O at 0.11 Å, NbO2 at 0.26 Å, O at 0.42 Å, NbO2 at 0.59 Å, O at 0.73 Å, NbO at 0.84 Å, NbO3 at 1.03 Å, NbO2 at 1.28 Å, NbO2 at 1.51 Å, O at 1.74 Å, O at 2.01 Å, O at 2.19 Å, Mo at 2.32 Å, O at 2.46 Å, O at 2.64 Å, O at 2.91 Å, NbO2 at 3.13 Å, NbO2 at 3.36 Å, NbO3 at 3.61 Å, NbO at 3.81 Å, O at 3.92 Å, NbO2 at 4.05 Å, O at 4.23 Å, NbO2 at 4.38 Å, O at 4.54 Å, NbO2 at 4.67 Å and NbF at 4.86 Å beneath it as cut"]}, "method": {"name": "r²SCAN on a slab", "program": "dft"}, "notes": ["The cut shares one plane's atoms unevenly between the two sides, and a face that ends in a whole plane can have very different values.", "The cut breaks 10.2 Nb–O (1.94 to 2.28 Å) bonds per nm², for the two new faces together.", "The slab's two sides differ, so its energy and stress are their means, and any pair of numbers is in the order of the terminations.", "The slab is bare and stoichiometric. A learned potential (PET-OMat) chose its cut and starting positions, from which r²SCAN relaxed it, with its middle held.", "The remaining notes are on the crystal's structure and ground state.", "The gap in r²SCAN is typically 20 to 30% too narrow, by our tests."], "caution": "Some of these results are doubtful; see the notes after them.", "structure": {"cell": {"a": 22.294, "b": 3.861, "c": 20.269, "beta": 114.35}, "sites": [["Nb", "2a", 0, 0, 0], ["Nb", "4c", 0.0051, 0.004, 0.2713], ["Nb", "4c", 0.0984, 0.5077, 0.6873], ["Nb", "4c", 0.13, 1.0041, 0.9217], ["Nb", "4c", 0.1355, 0.9523, 0.1935], ["Nb", "4c", 0.1403, 0.9916, 0.4652], ["Nb", "4c", 0.2288, 0.4969, 0.6109], ["Nb", "4c", 0.2349, 0.5021, 0.8834], ["Mo", "2b", 0, 0.2497, 0.5], ["O", "4c", 0.0117, 0.5027, 0.7174], ["O", "4c", 0.0187, 0.501, 0.5783], ["O", "4c", 0.0663, 1.0018, 0.8246], ["O", "4c", 0.0661, 0.9899, 0.0968], ["O", "4c", 0.0697, -0.0025, 0.2388], ["O", "4c", 0.0683, 1.005, 0.9628], ["O", "4c", 0.0708, 1.0021, 0.5128], ["O", "4c", 0.0711, 0.9989, 0.3762], ["O", "4c", 0.0733, 1.0035, 0.6859], ["O", "4c", 0.1376, 0.4866, 0.199], ["O", "4c", 0.1492, 0.5025, 0.9173], ["O", "4c", 0.1513, 0.4982, 0.4935], ["O", "4c", 0.1549, 0.502, 0.6414], ["O", "4c", 0.1578, 0.5026, 0.7801], ["O", "4c", 0.2043, 1.0021, 0.0218], ["O", "4c", 0.2063, -0.0043, 0.1589], ["O", "4c", 0.2079, 0.993, 0.2985], ["O", "4c", 0.2083, 1.001, 0.4354], ["O", "4c", 0.2112, 0.9984, 0.584], ["O", "4c", 0.2108, 1.0022, 0.8857], ["F", "2a", 0, 0.4992, 0]], "relaxed_in": "r²SCAN", "starting_structure": "a calculated one from the Materials Project", "slab": {"atoms": 228, "thickness_A": 20.3, "surface_cell": {"a": 3.86, "b": 40.59, "gamma": 87.3}}}, "values": {"mean_surface_energy_J_per_m2": null, "ionisation_energy_eV": null, "electron_affinity_eV": null}, "ground_state": {"method": "r²SCAN", "program": "dft", "energy_above_hull_meV_per_atom": 16, "magnetic_order": "none"}, "notes_on_the_results": {"notes": ["More than 3.5 Å below the face, neighbouring atoms move 0.5 Å against each other as the slab relaxes, so it may no longer be a piece of this crystal. So its figures are unreliable, and none is given as a value."], "on_the_method": {"known_error": "None applies, since it gives no value."}}, "run_times": {"this_property": ["The learned potential PET-OMat, first guess at the structure, which DFT may not use (57 atoms): 21 s on 4 vCPUs (AMD EPYC).", "The learned potential PET-OMat, screening and relaxations of candidate slabs, 7 runs: from 8 s (at most 128 atoms) to 13 min (at most 200 atoms, 6 faces) on 16 vCPUs, summing to 47 min.", "r²SCAN single point, 21 runs: from 33 s (57 atoms, 30 k-points) to 18 min (171 atoms, 28 k-points, cell with vacuum) on 16 vCPUs, summing to 2.2 h.", "r²SCAN single point, 3 runs (228 atoms, 28 k-points, cell with vacuum): 15 to 23 min each on 32 vCPUs (Intel Xeon), summing to 59 min.", "r²SCAN relaxation in a fixed cell, 7 runs (cell with vacuum): from 2.1 min (114 atoms, 5 k-points, 9 steps) to 32 min (228 atoms, 10 k-points, 12 steps) on 16 vCPUs (Intel Xeon), summing to 93 min.", "r²SCAN single point with band energies, 2 runs: 16 s (57 atoms, 12 k-points, bands at 1 k-point) and 8.5 min (171 atoms, 6 k-points, bands at 15 k-points, cell with vacuum) on 16 vCPUs (Intel Xeon).", "HSE06 single point with band energies (57 atoms, 12 k-points, bands at 3 k-points): 2.1 min on 32 vCPUs (Intel Xeon).", "HSE06 single point (114 atoms, 4 k-points, cell with vacuum): 12 min on 16 vCPUs (Intel Xeon).", "Together these used 111 vCPU-hours.", "These runs were for 7 cuts of its faces together."]}}